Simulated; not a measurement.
{"formula": "ZnInGaO4", "space_group": "R3m", "property": "quasiparticle band gap", "method": {"name": "G₀W₀ from r²SCAN with the DFT code's correction for the incomplete basis and the self-energy's off-diagonal terms, without phonons or spin–orbit coupling, but for the values that name the coupling", "program": "The DFT code, with the basis correction and the off-diagonal terms from", "known_error": "In our tests on 8 compounds of Zn, G₀W₀ from r²SCAN with the basis correction and the self-energy's diagonal alone missed 4 measured band gaps by 0.3 eV on average (by 11% in the median) and by 0.6 at worst, and was too wide in 3 and too narrow in 1. It lay from 0.13 eV below to 1.20 eV above the 4 measured optical gaps, which excitons can lower, and differed from them by 18% in the median. Spin–orbit coupling was included in those tests. This record also has the off-diagonal terms, which usually narrow the gaps of Zn's oxides. With them and with spin–orbit coupling, in 3 compounds of Zn, G₀W₀ from r²SCAN missed 3 measured band gaps by 0.2 eV on average (by 9% in the median) and by 0.3 at worst, and was too wide in 2 and too narrow in 1."}, "notes": ["For the gap with spin–orbit coupling, each band edge is moved as the coupling moves it in r²SCAN.", "Excitons absorb light below this gap: by some tens of meV in a covalent semiconductor, by up to several tenths of an eV in an oxide, and by 1 to 4 eV where molecular ions or separate groups, such as NO₂⁻ or VO₄³⁻, hold them."], "caution": "Some of these results are doubtful; see the notes after them.", "values": {"band_gap_eV": 3.68, "gap_type": "direct, or nearly so", "valence_top_at": "Γ", "conduction_bottom_at": "Γ", "least_direct_gap_eV": 3.68, "numerical_error_eV": 0.25, "quasiparticle_weight_at_valence_top": 0.77, "quasiparticle_weight_at_conduction_bottom": 0.84, "gap_between_the_same_states_in_r²SCAN_eV": 1.77, "gap_between_the_same_states_with_bare_exchange_eV": 11.9, "band_gap_with_spin_orbit_eV": 3.66, "least_direct_gap_with_spin_orbit_eV": 3.66}, "measured": ["Measured on InGaZnO4 (R-3m): band gap 3.27 eV (powder, optical gap).", "Measured on InGaZnO4 (R-3m): band gap 3.5 eV (single crystal)."], "structure": {"cell": {"a": 3.311, "c": 25.763}, "sites": [["Zn", "3a", 0, 0, 0], ["In", "3a", 0, 0, 0.2157], ["Ga", "3a", 0, 0, 0.4316], ["O", "3a", 0, 0, 0.0978], ["O", "3a", 0, 0, 0.3553], ["O", "3a", 0, 0, 0.5074], ["O", "3a", 0, 0, 0.9235]], "relaxed_in": "r²SCAN", "starting_structure": "a calculated one from the Materials Project"}, "ground_state": {"method": "r²SCAN", "program": "dft", "energy_above_hull_meV_per_atom": 22, "band_gap_eV": 1.77, "magnetic_order": "none"}, "notes_on_the_results": {"notes": ["Other k-points, in another valley or along a flat band, lie so near an edge in energy that whether the gap is direct is too close to tell.", "On 128 k-points, with the screening and the empty bands cut off at 100 eV, G₀W₀'s gap is an unconverged 3.26 eV between the two states that form the edges with the basis correction, but before the bands mix. Extrapolating the mesh, from 50 and 128 points, changes that by +0.01 eV. The DFT code's own correction for the incomplete basis, taken from two further runs on that finer mesh, one without it and one with it and with the program's own choice of bands and screening cutoff, changes it by +0.55 eV. The self-energy's off-diagonal terms, which let the bands mix, are from one more run on that mesh, and change the gap by −0.14 eV. The numerical error is about ±0.25 eV, mostly from the basis. The basis's share of that error isn't measured for this crystal, but is taken as 40% of the correction, and at least 0.25 eV. That of the mixing isn't estimated, and is left out.", "G₀W₀ more than doubles r²SCAN's gap, so it depends more than usual on that start. In our tests on 14 such crystals (with an extrapolated basis), a start from HSE06 gave 0.1 to 1.3 eV more, with a median of 0.45.", "Where r²SCAN mixes Zn's filled 3d levels into the valence top, the off-diagonal terms can undo part of that and raise the top, though no second code has checked by how much.", "The weights Z, the gaps between the same states and any remark on the bands' order are for the states before they mix.", "The compact d levels of Zn converge very slowly with the basis in GW, so where they form a band edge, the gap rests on the DFT code's correction for that basis, and may be off by a few tenths of an eV. Its accuracy isn't established for Zn, where the error may be larger.", "The quasiparticle equation is linearised, but for the off-diagonal terms' effect, which is the difference between its roots with and without them. The weights Z are from the runs without the basis correction.", "The DFT code gives the quasiparticle levels and their correction for the basis, and our own scripts extrapolate them in k-points and interpolate them onto a denser mesh of k-points."]}, "run_times": {"this_property": ["G₀W₀@r²SCAN quasiparticle energies with their ground state, 2 runs (7 atoms, 216 bands, 100 eV screening cutoff): 2.1 min (50 k-points) and 10 min (128 k-points) on 4 vCPUs (Intel Xeon).", "r²SCAN single point with band energies, 2 runs (7 atoms, 121 k-points): 5 s (bands at 1 k-point) and 6 s (bands at 24 k-points) on 4 vCPUs.", "G₀W₀@r²SCAN quasiparticle energies without the basis correction, with their ground state (7 atoms, 128 k-points, 216 bands, 100 eV screening cutoff): 59 s on 4 vCPUs (Intel Xeon).", "G₀W₀@r²SCAN quasiparticle energies with the basis correction, with their ground state (7 atoms, 128 k-points, 152 bands, 100 eV screening cutoff): 1.7 min on 4 vCPUs (Intel Xeon).", "G₀W₀@r²SCAN quasiparticle energies with the basis correction and off-diagonal terms, with their ground state (7 atoms, 128 k-points, 152 bands, 100 eV screening cutoff): 69 s on 4 vCPUs (Intel Xeon).", "r²SCAN+SOC single point with band energies (7 atoms, 121 k-points, with a search for the band edges): 12 s on 16 vCPUs (AMD EPYC).", "Together these used 70 vCPU-minutes."]}}